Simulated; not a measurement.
{"formula": "Bi2O3", "space_group": "P2_1/c", "property": "the gap in a hybrid made for molecules, with unscreened exchange at long range", "method": {"name": "a long-range corrected hybrid, starting from the crystal as relaxed in r²SCAN", "program": "dft", "settings": {"hybrid": "CAM-B3LYP"}, "run_in": "CAM-B3LYP", "as_run": ["The DFT code calculated the crystal as relaxed in r²SCAN, with no atom moved, in CAM-B3LYP, which has 19% exact exchange at short range and 65% at long range, with parameters fitted to molecules."], "in_general": "CAM-B3LYP (Yanai et al., 2004) and LC-ωPBE (Vydrov and Scuseria, 2006) lack a crystal's screening. Spin–orbit coupling and zero-point motion are left out. Allowing for those, in our tests CAM-B3LYP's gaps were 1 to 3 eV too wide in semiconductors and main-group oxides, and LC-ωPBE's 4 to 5, reaching 5 and 7 with partly filled d shells. CAM-B3LYP was within about 1 eV in alkali halides and alkaline-earth fluorides. The DFT code gives the levels and the moments. Our own scripts find the band edges, taking levels between the k-mesh's points from a like hybrid of shorter range.", "caveats": ["Spin–orbit coupling, which is left out, may narrow this gap. In our tests on 266 insulators with bismuth, pooled over methods from PBE and r²SCAN to hybrids and G₀W₀, it took 0.45 eV off the gap in the median, and up to 1.7."]}, "notes": ["The DFT code calculated the crystal as relaxed in r²SCAN, with no atom moved, in CAM-B3LYP, which has 19% exact exchange at short range and 65% at long range, with parameters fitted to molecules."], "values": {"band_gap_by_CAM-B3LYP_in_eV": 6.16}, "structure": {"cell": {"a": 5.87, "b": 8.222, "c": 7.514, "beta": 112.94}, "sites": [["Bi", "4e", 0.0239, 0.1821, 0.3623], ["Bi", "4e", 0.4589, 0.5419, 0.723], ["O", "4e", 0.232, 0.5288, 0.9911], ["O", "4e", 0.2652, 0.5478, 0.3731], ["O", "4e", 0.277, 0.1963, 0.2084]], "relaxed_in": "r²SCAN", "starting_structure": "a measured one from the Crystallography Open Database"}, "notes_on_the_results": {"notes": ["Band gap (CAM-B3LYP): 6.16 eV, indirect, from a point near k = (0.14, 0, −0.52) to Γ. The least direct gap is 6.40 eV, at a point near k = (0.26, 0, 0.28). Spin–orbit coupling, which is left out, may narrow this gap. In our tests on 266 insulators with bismuth, pooled over methods from PBE and r²SCAN to hybrids and G₀W₀, it took 0.45 eV off the gap in the median, and up to 1.7. r²SCAN's own gap is 2.76 eV, and its least direct gap is 2.97 eV. Here k is in the reciprocal axes of the conventional cell."]}, "run_times": {"this_calculation": ["CAM-B3LYP single point (20 atoms, 36 k-points): 68 s on 16 vCPUs (AMD EPYC).", "The DFT code, double-range-separated hybrid single point with band energies (20 atoms, 36 k-points, bands at 10 k-points): 3.5 min on 16 vCPUs (Intel Xeon).", "Together these used 75 vCPU-minutes."]}}